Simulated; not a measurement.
{"material": "amorphous Si₄₄Al₂₃B₁₉Ti₁₄ oxide", "family": "silicate glasses and oxynitrides", "design": {"base": "Si", "second": "Ti", "second_percent": 14, "third": "Al", "third_percent": 23, "fourth": "B", "fourth_percent": 19, "nitrogen": 0}, "nominal_atomic_percent": {"Al": 8.24, "B": 6.81, "O": 64.16, "Si": 15.77, "Ti": 5.02}, "method": "One cell of this glass, which learned potentials quenched from the melt and DFT then relaxed. One cell's values scatter about the glass's. Springs kept the hot anions from pairing. So fast a quench leaves more disorder than a real glass has, and the composition may really crystallise or unmix. VASP then calculated the cells in r²SCAN+rVV10 at one k-point, without spin. A cell counts as relaxed if no force is over 0.15 eV/Å. A learned potential proposes how the ions follow a strain or a field, and directions in which it slides are pinned. That can leave one cell's modulus a fifth too high. The moduli are Voigt's averages, an upper bound. Neighbours are counted within 1.32 times the cation's usual distance to its three nearest anions, and their means are over the cations. The mean bond length averages each kind of bond's median. The formation energy is from the elements' crystals and molecules, whose runs had their own cutoff and k-meshes, with no correction. The electrons' responses are plain r²SCAN's. The spectrum is of independent electrons on a finer mesh, with the empty bands raised by HSE06's shift. Tauc's line is fitted where α is 30,000 to 100,000 per cm, and no gap is given where it ends well below the cells' lowest transitions. The index is at 633 nm, from ε∞ in a finite field, with that spectrum's dispersion.", "check_against_measurements": {"summary": "Against measurements on dense films and bulk glasses of oxides and oxynitrides, this method's mean error, and its root-mean-square error in a change, were: density 1% low and 5% (45 cases); Young's modulus 18% low and 21% (29 cases); index 1% high and 3% (34 cases); dielectric constant κ 3% low and 37% (76 cases); Tauc gap 13% low and 23% (31 cases, and 1 with no value). Over amorphous materials of all sorts, they were 1% high and 2% for 50 bond lengths, and 1% high and 13% for 53 coordination numbers. No formation energy or thermal conductivity was compared.", "properties": {"density": {"bar": "met", "least_change_taken_as_resolved": "12%"}, "Young's modulus": {"bar": "missed, with an error in a change of 21% (23% among films), against a bar of 11% and 64% for predicting no change", "least_change_taken_as_resolved": "26%"}, "refractive index": {"bar": "missed, with an error in a change of 4.1% among films, against a bar of 3.5% and 19% for predicting no change", "least_change_taken_as_resolved": "7%"}, "dielectric constant κ": {"bar": "missed, with an error in a change of 37% (45% among films), against a bar of 15% and 90% for predicting no change", "least_change_taken_as_resolved": "57%"}, "Tauc gap": {"bar": "missed, with an error in a change of 23%, against a bar of 9% and 39% for predicting no change", "least_change_taken_as_resolved": "26%"}, "mean bond length": {"bar": "missed, with an error in a change of 2.7% among films, against a bar of 2% and 22% for predicting no change", "least_change_taken_as_resolved": "4%"}, "mean coordination number": {"bar": "missed, with an error in a change of 13% (15% among films), against a bar of 10% and 69% for predicting no change", "least_change_taken_as_resolved": "17%"}}}, "atoms_in_the_cell": {"Al": 9, "B": 7, "O": 66, "Si": 16, "Ti": 5}, "density_g_per_cm3": 2.437, "youngs_modulus_gpa": 62.223, "mean_coordination": 3.946, "mean_bond_length_angstrom": 1.664, "formation_energy_ev_per_atom": -2.952, "static_dielectric_constant": 5.401, "refractive_index": 1.587, "tauc_gap_ev": 4.682, "bulk_modulus_gpa": 34.396, "shear_modulus_gpa": 25.959, "electronic_dielectric_constant": 2.471, "hse06_gap_between_levels_at_gamma_ev": 4.208, "failures": [], "structure_from_the_learned_potential": {"cubic_cell_side_angstrom": 11.223, "positions_angstrom": {"Al": [[0.976, 5.09, 3.386], [8.647, 0.378, 6.729], [9.249, 5.649, 3.335], [1.236, 2.489, 4.838], [0.26, 2.178, 1.919], [7.55, 7.462, 4.107], [6.334, 4.268, 3.828], [10.601, 0.03, 4.423], [2.14, 6.861, 1.579]], "B": [[0.494, 1.547, 9.201], [2.012, 10.989, 5.407], [3.817, 4.965, 9.944], [3.523, 4.096, 4.692], [2.901, 1.076, 9.552], [8.329, 9.754, 9.175], [2.892, 6.458, 5.254]], "O": [[10.128, 2.006, 0.845], [6.213, 8.155, 3.267], [8.564, 3.968, 0.226], [4.994, 4.953, 10.602], [4.054, 1.764, 9.345], [10.756, 5.7, 4.237], [1.771, 4.206, 7.654], [1.023, 0.672, 5.028], [1.218, 7.133, 3.063], [7.559, 1.485, 0.862], [0.148, 0.568, 2.611], [10.805, 8.105, 5.645], [5.212, 0.523, 7.319], [7.596, 5.619, 4.045], [1.833, 5.079, 1.747], [9.266, 9.935, 10.133], [1.661, 2.575, 0.962], [9.588, 6.098, 10.352], [9.141, 7.46, 3.287], [2.832, 10.936, 9.752], [9.952, 5.331, 1.81], [11.052, 2.547, 8.587], [2.932, 2.905, 4.811], [0.6, 3.259, 3.346], [8.597, 2.032, 9.809], [10.74, 9.649, 3.327], [7.32, 0.507, 5.64], [7.927, 8.319, 5.561], [6.126, 0.32, 9.837], [6.56, 10.209, 0.933], [0.078, 10.119, 0.545], [1.173, 7.273, 0.218], [0.317, 8.906, 9.468], [4.208, 9.509, 8.017], [3.723, 5.542, 8.714], [9.014, 10.633, 1.673], [3.457, 7.492, 4.602], [2.797, 0.037, 6.486], [6.96, 0.35, 3.129], [9.936, 10.6, 5.957], [8.758, 1.995, 7.301], [9.111, 7.484, 7.869], [2.672, 4.515, 10.558], [2.17, 9.851, 4.667], [7.149, 9.205, 9.617], [3.952, 9.35, 2.797], [0.157, 3.034, 6.026], [5.852, 4.643, 2.176], [11.153, 0.332, 9.452], [4.807, 4.442, 4.699], [8.125, 4.407, 8.475], [8.476, 10.171, 7.874], [1.787, 1.818, 9.506], [7.204, 2.814, 4.109], [1.204, 6.518, 8.809], [0.094, 4.359, 11.081], [6.334, 7.263, 0.824], [4.649, 9.768, 5.424], [2.537, 5.247, 4.533], [2.628, 6.51, 6.572], [9.313, 1.17, 4.083], [6.405, 2.548, 8.458], [10.548, 4.971, 7.651], [2.804, 8.233, 9.748], [4.764, 9.41, 10.694], [3.92, 7.002, 1.51]], "Si": [[1.589, 4.068, 0.423], [0.243, 3.658, 7.472], [9.855, 4.97, 0.257], [10.86, 10.17, 10.198], [8.734, 2.358, 0.15], [4.273, 10.565, 6.782], [7.565, 0.109, 1.689], [10.596, 10.534, 1.927], [2.303, 5.688, 7.944], [7.688, 1.288, 4.294], [3.609, 9.099, 4.347], [3.626, 9.549, 9.518], [1.298, 7.693, 9.911], [6.21, 10.114, 10.538], [8.026, 2.782, 8.477], [5.465, 1.303, 8.716]], "Ti": [[9.284, 8.757, 6.568], [9.279, 5.81, 8.571], [5.33, 8.497, 1.803], [5.329, 5.78, 0.959], [10.891, 7.761, 3.934]]}}, "structure_relaxed_by_dft": {"cubic_cell_side_angstrom": 11.202, "positions_angstrom": {"Al": [[0.982, 5.081, 3.379], [8.627, 0.38, 6.722], [9.248, 5.62, 3.358], [1.225, 2.474, 4.826], [0.27, 2.168, 1.912], [7.542, 7.441, 4.114], [6.317, 4.271, 3.843], [10.571, 0.032, 4.407], [2.145, 6.847, 1.577]], "B": [[0.474, 1.559, 9.184], [2.0, 10.957, 5.392], [3.83, 4.948, 9.909], [3.515, 4.081, 4.698], [2.882, 1.073, 9.545], [8.31, 9.717, 9.153], [2.885, 6.448, 5.238]], "O": [[10.122, 1.995, 0.834], [6.206, 8.134, 3.269], [8.559, 3.971, 0.247], [5.012, 4.936, 10.565], [4.046, 1.752, 9.359], [10.754, 5.686, 4.257], [1.755, 4.196, 7.617], [1.015, 0.664, 5.008], [1.228, 7.117, 3.064], [7.55, 1.486, 0.872], [0.148, 0.562, 2.609], [10.793, 8.095, 5.651], [5.192, 0.542, 7.303], [7.59, 5.599, 4.061], [1.835, 5.069, 1.743], [9.241, 9.904, 10.118], [1.674, 2.559, 0.96], [9.593, 6.101, 10.345], [9.133, 7.431, 3.299], [2.805, 10.908, 9.724], [9.969, 5.315, 1.832], [11.012, 2.57, 8.578], [2.917, 2.89, 4.811], [0.595, 3.251, 3.333], [8.577, 2.04, 9.792], [10.713, 9.622, 3.323], [7.298, 0.493, 5.634], [7.913, 8.299, 5.567], [6.138, 0.311, 9.799], [6.553, 10.182, 0.92], [0.088, 10.11, 0.533], [1.166, 7.268, 0.226], [0.314, 8.889, 9.43], [4.205, 9.494, 7.989], [3.723, 5.516, 8.673], [8.997, 10.599, 1.665], [3.475, 7.473, 4.585], [2.786, 0.034, 6.47], [6.934, 0.324, 3.124], [9.916, 10.589, 5.942], [8.725, 2.008, 7.278], [9.092, 7.51, 7.894], [2.686, 4.507, 10.537], [2.155, 9.812, 4.655], [7.13, 9.157, 9.588], [3.934, 9.33, 2.769], [0.136, 3.01, 6.006], [5.837, 4.668, 2.194], [11.11, 0.338, 9.416], [4.797, 4.441, 4.72], [8.109, 4.421, 8.485], [8.458, 10.167, 7.864], [1.77, 1.825, 9.493], [7.163, 2.796, 4.094], [1.196, 6.487, 8.802], [0.108, 4.346, 11.056], [6.322, 7.268, 0.796], [4.644, 9.76, 5.395], [2.528, 5.233, 4.524], [2.604, 6.514, 6.552], [9.282, 1.171, 4.06], [6.383, 2.566, 8.456], [10.51, 4.985, 7.606], [2.796, 8.206, 9.719], [4.748, 9.399, 10.667], [3.924, 6.976, 1.497]], "Si": [[1.605, 4.054, 0.419], [0.222, 3.661, 7.443], [9.858, 4.966, 0.272], [10.835, 10.151, 10.167], [8.722, 2.36, 0.154], [4.269, 10.554, 6.756], [7.548, 0.099, 1.683], [10.579, 10.506, 1.918], [2.294, 5.676, 7.917], [7.656, 1.275, 4.285], [3.602, 9.079, 4.325], [3.613, 9.526, 9.488], [1.288, 7.674, 9.891], [6.201, 10.083, 10.505], [8.003, 2.794, 8.464], [5.453, 1.311, 8.705]], "Ti": [[9.273, 8.749, 6.561], [9.262, 5.824, 8.566], [5.332, 8.486, 1.801], [5.329, 5.773, 0.941], [10.882, 7.747, 3.939]]}}, "run_times": ["melt and quench on the learned potential PET-MAD-S 1.6 (with VASP's single points, to correct its pressure), 6 runs (98 to 103 atoms): 3,855 to 8,782 s each on 4 vCPUs (AMD EPYC, Intel Xeon).", "r²SCAN+rVV10 relaxation in VASP, 6 runs (98 to 103 atoms): 429 to 1,580 s each on 16 vCPUs (AMD EPYC, Intel Xeon).", "r²SCAN response to a field in VASP, 4 runs (98 to 103 atoms): 980 to 2,614 s each on 16 vCPUs (AMD EPYC, Intel Xeon).", "r²SCAN response to a field in VASP (again, by damped steps, as the Born charges had missed their sum rule), 2 runs (103 atoms): 2,410 to 2,687 s each on 16 vCPUs (AMD EPYC).", "r²SCAN+rVV10 force constants in VASP, 4 runs (98 to 103 atoms): 502 to 852 s each on 16 vCPUs (AMD EPYC, Intel Xeon).", "r²SCAN+rVV10 elastic constants in VASP, 6 runs (98 to 103 atoms): 910 to 1,403 s each on 16 vCPUs (AMD EPYC, Intel Xeon).", "HSE06 levels in VASP, 4 runs (98 to 103 atoms): 113 to 242 s each on 16 vCPUs (AMD EPYC).", "r²SCAN optical spectrum in VASP, 4 runs (98 to 103 atoms): 611 to 770 s each on 16 vCPUs (AMD EPYC)."]}